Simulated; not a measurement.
{"formula": "Co2InSnO6", "space_group": "R3", "property": "relaxed structure and formation energy", "method": {"name": "r²SCAN+U (U = 2.3 eV on Co)", "program": "dft", "known_error": "On oxides and halides with a U in our tests, it missed measured formation enthalpies by 0.03 eV per atom and volumes by 1% on average. Its competing phases and elements may have used any of our builds. Put on one zero, their energies agreed within 0.13 meV per atom in nine of ten, but about one magnetic run in fifty ended in another state."}, "notes": ["A learned potential took the relaxation's first steps, and DFT finished it. No distortion of lower symmetry was looked for, except any that an order of spins or orbitals brings, so the crystal may be unstable against one.", "The values with spin–orbit coupling rest on a further run, with no atom moved and the spins started along c. All the others leave it out.", "The hull is built from a list of measured and predicted phases of these elements, in the same method. Most of those were relaxed by a learned potential and then loosely by DFT, which in a few left the potential's cell as it was.", "The energies of the metals with a U, and of O₂, F₂ and Cl₂, each have a shift that is fitted to measured formation enthalpies.", "A label such as Co1 counts that element's sites, in the structure's order.", "Our list of phases has no other structure of this formula, so none was compared.", "In our tests on oxides, the gap in r²SCAN with a U missed measured ones by 0.5 eV on average, and was about as often too wide as too narrow.", "r²SCAN+U can choose the wrong magnetic order, or give one to a crystal that really has none."], "caution": "Some of these results are doubtful; see the notes after them.", "values": {"formation_energy_eV_per_atom": -1.595, "energy_above_hull_meV_per_atom": 62, "band_gap_eV": 2.41, "gap_is_direct": false, "least_direct_gap_eV": 2.72, "density_g_per_cm3": 6.8, "volume_Å3_per_atom": 10.92, "magnetic_order": "ferromagnetic", "kind_of_order_is_decided_in_this_method": true, "net_moment_μB_per_formula_unit": 3.0, "formation_energy_with_spin_orbit_eV_per_atom": -1.592, "band_gap_with_spin_orbit_eV": 2.41, "dimensions_of_bonding": 3, "is_polar": true, "nearest_neighbours_Å": {"Co–O": 1.94, "Sn–O": 2.04, "In–O": 2.11}, "neighbours": {"Co1": "6 O (3 at 1.94 and 3 at 1.95 Å) [CoO₆ octahedron, angles 85 to 96°]", "Co2": "6 O (3 at 2.03 and 3 at 2.25 Å) [CoO₆ octahedron, uneven bonds, angles 76 to 103°]", "In": "6 O (3 at 2.11 and 3 at 2.27 Å) [InO₆ octahedron, angles 71 to 107°]", "Sn": "6 O (3 at 2.04 and 3 at 2.10 Å) [SnO₆ octahedron, angles 79 to 104°]", "O1": "2 Co at 1.95 and 2.03 Å, 1 Sn at 2.04 Å and 1 In at 2.27 Å", "O2": "2 Co at 1.94 and 2.25 Å, 1 Sn at 2.10 Å and 1 In at 2.11 Å"}, "shortest_distances_of_other_pairs_Å": {"Co–In": 2.89, "Co–Sn": 2.95, "Co–Co": 3.65, "In–Sn": 3.69}, "lowest_mixture_of_other_formulas": [{"formula": "Co3O4", "space_group": "Fd-3m", "share_of_atoms": 0.35, "formation_energy_eV_per_atom": -1.309, "structure_is_from": "the Materials Project"}, {"formula": "SnO2", "space_group": "P4_2/mnm", "share_of_atoms": 0.3, "formation_energy_eV_per_atom": -1.968, "structure_is_from": "the Materials Project"}, {"formula": "In2O3", "space_group": "Ia-3", "share_of_atoms": 0.25, "formation_energy_eV_per_atom": -1.94, "structure_is_from": "the Materials Project"}, {"formula": "CoO", "space_group": "P6_3mc", "share_of_atoms": 0.1, "formation_energy_eV_per_atom": -1.233, "structure_is_from": "the Materials Project"}], "energy_above_that_mixture_meV_per_atom": 62}, "structure": {"cell": {"a": 5.193, "c": 14.027}, "sites": [["Co", "3a", 0, 0, 0], ["Co", "3a", 0, 0, 0.4822], ["In", "3a", 0, 0, 0.2063], ["Sn", "3a", 0, 0, 0.6926], ["O", "9b", 0.0038, 0.2955, 0.0868], ["O", "9b", 0.0077, 0.6273, 0.2619]], "relaxed_in": "r²SCAN+U (U = 2.3 eV on Co)", "before_relaxation": {"source": "a calculated one from the Alexandria database", "space_group": "R3", "cell": {"a": 5.247, "c": 14.153}, "sites": [["Co", "3a", 0, 0, 0], ["Co", "3a", 0, 0, 0.4829], ["In", "3a", 0, 0, 0.207], ["Sn", "3a", 0, 0, 0.6936], ["O", "9b", 0.0071, 0.2963, 0.0869], ["O", "9b", 0.0069, 0.6248, 0.2619]]}}, "notes_on_the_results": {"notes": ["Through its 6 O, Co1 shares a face with 1 In, edges with 3 Sn, and corners with 6 Co (Co–O–Co 133 to 142°) and 3 In. Through its 6 O, Co2 shares a face with 1 Sn, edges with 3 In, and corners with 6 Co (Co–O–Co 133 to 142°) and 3 Sn. Through its 6 O, In shares a face with 1 Co, edges with 3 Co, and corners with 3 Co and 6 Sn. Through its 6 O, Sn shares a face with 1 Co, edges with 3 Co, and corners with 3 Co and 6 In.", "The formation energy is relative to Co's fitted energy, tetragonal In, grey Sn and O₂'s fitted energy.", "The CoO in the mixture lies 4 meV per atom below its usual form, which is in space group Fm-3m (COD 1533087).", "Occupations of the d shells' natural orbitals, out of 1 for each spin, with U = 2.3 eV on Co: Co1, majority 1.00 × 3, 0.33 × 2 and minority 0.99 × 3, 0.30 × 2; Co2, majority 1.00 × 3, 0.99 × 2 and minority 0.99 × 2, 0.12 × 2, 0.04.", "The electrons with a U may settle in several states, and this is the lowest that a search found in this cell.", "The band gap is indirect, from the zone-boundary point k = (0.5, 0, 0.5) to Γ. Both edges of the gap belong to the majority spin. The least direct gap within one spin lies at Γ. Here k is in the reciprocal axes of the conventional cell."]}, "run_times": {"relaxation_and_ground_state": ["The learned potential PET-OMat, first guess at the structure, which DFT may not use (10 atoms): 16 s on 4 vCPUs (AMD EPYC).", "r²SCAN+U single point, 18 runs: from 6 s (10 atoms, 4×4×4 k-mesh, light settings) to 1.9 min (20 atoms, 32 k-points, spin-polarised, light settings) on 4 vCPUs (AMD EPYC), summing to 11 min.", "r²SCAN+U single point, 7 runs (spin-polarised): from 10 s (20 atoms, 81 k-points, light settings) to 5.6 min (40 atoms, 128 k-points) on 16 vCPUs (AMD EPYC), summing to 8.9 min.", "r²SCAN+U search for the lowest filling of the orbitals, 3 runs (10 atoms, 25 k-points, spin-polarised, light settings): 14 s to 2.2 min each on 4 vCPUs (AMD EPYC), summing to 3.9 min.", "r²SCAN+U relaxation, 2 runs (spin-polarised): 16 s (10 atoms, 98 k-points, 7 steps) and 31 s (20 atoms, 48 k-points, 5 steps) on 16 vCPUs (AMD EPYC).", "r²SCAN+U single point with band energies, 2 runs (10 atoms, 8×8×8 k-mesh, spin-polarised): 13 s (bands at 25 k-points) and 20 s (bands at 91 k-points) on 16 vCPUs (AMD EPYC).", "r²SCAN+U single point with band energies (10 atoms, 4×4×4 k-mesh, bands at 16 k-points, spin-polarised): 11 s on 4 vCPUs (AMD EPYC).", "r²SCAN+U+SOC single point with band energies (10 atoms, 4×4×4 k-mesh, bands at 16 k-points): 25 s on 4 vCPUs (AMD EPYC).", "Together these used 3.8 vCPU-hours."]}}